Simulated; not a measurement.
{"formula": "CsPdS", "space_group": "C2/m", "property": "plasma frequency and Fermi velocity", "method": {"name": "r²SCAN+rVV10", "program": "The DFT code and BoltzTraP2 26.3.1", "known_error": "In our tests on 28 metals, its plasma frequencies missed the measured ones by 13% in the median and were mostly too high, most of all in the magnets Fe and FeSn, at 1.7 and 2.6 times the measured."}, "notes": ["BoltzTraP2 interpolated the bands from 4952 irreducible k-points. The sums over the Fermi surface are at 300 K, without spin–orbit coupling. The plasma frequency is Drude's, unscreened. All electrons are taken to have one mean free path λ, which isn't calculated. Correlations that make electrons heavier are left out."], "caution": "Some of these results are doubtful; see the notes after them.", "values": {"plasma_frequency_eV": 2.98, "rms_fermi_velocity_1e5_m_per_s": 6.74, "resistivity_times_mean_free_path_1e-16_ohm_m2": 38.5, "lowest_plasma_frequency_eV": 0.17, "highest_plasma_frequency_eV": 5.06, "resistivity_times_mean_free_path_along_best_axis_1e-16_ohm_m2": 13.5, "resistivity_times_mean_free_path_along_worst_axis_1e-16_ohm_m2": null}, "structure": {"cell": {"a": 12.954, "b": 4.254, "c": 6.56, "beta": 106.45}, "sites": [["Cs", "4i", 0.0972, 0, 0.3068], ["Pd", "4i", 0.2035, 0, 0.8874], ["S", "4i", 0.361, 0, 0.2153]], "relaxed_in": "r²SCAN+rVV10", "starting_structure": "a calculated one from the Alexandria database"}, "ground_state": {"method": "r²SCAN+rVV10", "program": "dft", "energy_above_hull_meV_per_atom": 58, "magnetic_order": "none"}, "notes_on_the_results": {"notes": ["The plasma frequency is 5.06 eV along b, 1.00 at 25° from [101] and 0.17 at 12° from [10−1], with a root mean square of 2.98. On their own k-mesh, these sums have 0.22 states per eV and atom at the Fermi level.", "The resistivity times λ is 13.5 × 10⁻¹⁶ Ω m² along b, 280 at 25° from [101] and 9900 at 13° from [10−1], with a harmonic mean of 38.5. A product of over 999 isn't given as a value, since it is only rough, and the k-mesh's noise can make it far too low.", "A plasma frequency under 0.2 eV may be mostly the k-mesh's noise.", "Its free electrons move almost only along one direction. Such a metal often opens a gap by a Peierls distortion, which needs a larger cell or less symmetry than the relaxation allows.", "The remaining notes are on the crystal's structure and ground state.", "The crystal's relaxation began in space group P-1 with 6 atoms in the primitive cell, and ended within 0.03 Å of the higher symmetry of space group C2/m."]}, "run_times": {"this_property": ["r²SCAN+rVV10 single point with band energies, 8 runs (6 atoms, 288 k-points): from 12 s (bands at 320 k-points) to 48 s (bands at 2,476 k-points) on 16 vCPUs (Intel Xeon), summing to 3.3 min.", "BoltzTraP2, band interpolation and Boltzmann transport, 3 runs (6 atoms, 2 bands): from 3 s (218 irreducible k-points) to 11 s (1,732 irreducible k-points) on 4 vCPUs (Intel Xeon), summing to 17 s.", "BoltzTraP2, band interpolation and Boltzmann transport (6 atoms, 2 bands, 4,952 irreducible k-points): 41 s on 32 vCPUs (Intel Xeon).", "Together these used 76 vCPU-minutes."]}}